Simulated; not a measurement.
{"material": "GaN with Sr on 25% of the cation sites and Ge on 25% of the cation sites, stress-free", "series": ["GaN with 12 X on cation sites and 12 Ge on cation sites, in a cell of 48 formula units, stress-free: the element X changes", "GaN with 12 Sr on cation sites and 12 X on cation sites, in a cell of 48 formula units, stress-free: the element X changes", "GaN with n Sr on cation sites and n Ge on cation sites, in a cell of 48 formula units, stress-free: the number n changes"], "method": "Plane-wave PAW DFT in our DFT code, with static nuclei, in a neutral periodic cell of 48 formula units, Ga24Sr12Ge12N48. Structures were searched with the learned potential PET-MAD, which also proposed the steps, and relaxed on r²SCAN+rVV10's forces at the k-point (¼, ¼, ¼). Values in r²SCAN, PBEsol and LDA are each relaxed again in that functional, on its own lattice, and HSE06's are single points on the r²SCAN+rVV10 structures. Energies, gaps and charges are taken on four k-points that include Γ, after a search for lower electronic states, which also tries spin in the main method, and in the others if the gap is narrow. A gap is between the last filled and the first empty level there, a defect's included. The smooth cutoff is centred at 570 eV, or 510 eV in HSE06. The cell's size and c/a are free, and it keeps its hexagonal or cubic shape. The cations are in one fixed quasi-random arrangement. Coordinations are Hoppe's effective ones, with their weighted bond lengths. The layered structure is the wurtzite's own cell, relaxed with each column's mean buckling held at zero, so it needn't be a minimum. Rock salt and zinc blende have a quasi-random arrangement of their own. Two cells' levels are lined up by the mean electrostatic potential at their N atoms. There is no vibrational, surface or interface energy.", "known_errors": ["The checks against measurements give mean differences, for r²SCAN+rVV10 unless another method is named. Our marks were set beforehand. A value's is in brackets, and changes between compositions or stresses have to be within 50% of their size, with 80% going the right way.", "The lattice constant a, against AlScN and GaScN films: 0.8% off on 13 values (mark 1%); the changes are 31% off; 9 of 9 go the right way. This met our marks.", "The ratio c/a, against AlScN, AlBN, GaScN and ZnMgO films: 0.9% off on 20 values (mark 1.5%); the changes are 33% off; 12 of 12 go the right way. This met our marks.", "The HSE06 gap, against AlScN, AlBN, AlYN and ZnMgO films: 12% off on 13 values (mark 10%); the changes are 39% off; 7 of 8 go the right way. This missed our marks.", "The dopant's share past which rock salt is lower than wurtzite, against where it first appears in films: 33% off on 4 values (mark 25%). This missed our marks. It's 49% against 35 to 40% in AlScN, 37% against 58% in ZnMgO, and 19% against 30% in AlCrN.", "Other dopants weren't checked, nor the effects of vacancies or strain.", "VASP's r²SCAN+rVV10 differs by 1% on 7 energies (of 339 meV per formula unit on average).", "In undoped crystals, on 33 energies (of 350 meV per formula unit on average), the differences from the RPA are 3% for r²SCAN+rVV10, 5% for r²SCAN, 9% for PBEsol, 6% for LDA and 4% for HSE06.", "A doped cell's stress-free phases are searched twice, the second time harder. So a lower form may remain.", "Another quasi-random arrangement of the dopants changed 36 energies between phases by 5% on average, and 27 meV per formula unit at most."], "energy_over_the_wurtzite_phase_meV_per_formula_unit": {"zinc blende": {"r²SCAN+rVV10": 95.8, "r²SCAN": 95.5, "PBEsol": 87.0, "LDA": 88.9, "HSE06": 97.6, "methods_agree_on_the_sign": "yes"}}, "lowest_of_these": {"r²SCAN+rVV10": "wurtzite", "r²SCAN": "wurtzite", "PBEsol": "wurtzite", "LDA": "wurtzite", "HSE06": "wurtzite"}, "changes": {"from": "GaN, stress-free", "the zinc blende phase's energy over the wurtzite phase's, in meV per formula unit": {"r²SCAN+rVV10": 82.1, "r²SCAN": 81.5, "PBEsol": 75.4, "LDA": 78.1, "HSE06": 78.7, "methods_agree_on_the_sign": "yes"}, "the wurtzite phase's gap, in eV": {"r²SCAN+rVV10": -1.85, "r²SCAN": -1.83, "PBEsol": -1.68, "LDA": -1.79, "HSE06": -1.93, "methods_agree_on_the_sign": "yes"}, "the wurtzite phase's last filled and first empty levels, in eV": {"HSE06": [0.8, -1.14]}}, "phases": {"wurtzite": {"search": "PET-MAD relaxed 51 starts, of which 51 kept this phase, and r²SCAN+rVV10 refined 2.", "r²SCAN+rVV10": {"a_A": 3.386, "c_A": 5.351, "c_over_a": 1.58, "mean_u": 0.3833, "least_and_most_buckling_of_a_column_A": [0.07, 0.89], "volume_per_cation_site_A3": 26.57, "by_element": {"Ga": {"coordination": 3.7, "bond_A": 1.958, "bader_charge_e": 1.62}, "Sr": {"coordination": 4.2, "bond_A": 2.449, "bader_charge_e": 1.46}, "Ge": {"coordination": 3.7, "bond_A": 1.881, "bader_charge_e": 1.99}, "N": {"coordination": 3.0, "bond_A": 1.935, "bader_charge_e": -1.67}}}, "r²SCAN": {"a_A": 3.397, "c_A": 5.367}, "PBEsol": {"a_A": 3.39, "c_A": 5.356}, "LDA": {"a_A": 3.356, "c_A": 5.306}, "gap_eV": {"r²SCAN+rVV10": 0.52, "r²SCAN": 0.53, "PBEsol": 0.21, "LDA": 0.34, "HSE06": 1.33}}, "layered hexagonal (held flat)": {"not_found": "In r²SCAN+rVV10 it distorted past our own limit of 0.40 Å rms. It ended 0.44 Å rms from that lattice's sites. That end lies at +335.5 meV per formula unit from the wurtzite phase."}, "rock salt": {"search": "PET-MAD relaxed 27 starts, of which 0 kept this phase, and r²SCAN+rVV10 refined 2.", "not_found": "In r²SCAN+rVV10 it distorted past our own limit of 0.40 Å rms. It ended 1.17 Å rms from that lattice's sites. That end lies at +178.2 meV per formula unit from the wurtzite phase."}, "zinc blende": {"search": "PET-MAD relaxed 51 starts, of which 51 kept this phase, and r²SCAN+rVV10 refined 2.", "r²SCAN+rVV10": {"a_A": 4.739, "volume_per_cation_site_A3": 26.61, "by_element": {"Ga": {"coordination": 3.6, "bond_A": 1.958, "bader_charge_e": 1.59}, "Ge": {"coordination": 3.8, "bond_A": 1.887, "bader_charge_e": 1.98}, "Sr": {"coordination": 4.0, "bond_A": 2.407, "bader_charge_e": 1.45}, "N": {"coordination": 3.0, "bond_A": 1.938, "bader_charge_e": -1.65}}}, "r²SCAN": {"a_A": 4.755}, "PBEsol": {"a_A": 4.744}, "LDA": {"a_A": 4.696}, "gap_eV": {"r²SCAN+rVV10": 0.36, "r²SCAN": 0.38, "PBEsol": 0.07, "LDA": 0.19, "HSE06": 1.14}, "last_filled_and_first_empty_levels'_shifts_from_the_wurtzite_phase_eV": {"HSE06": [0.09, -0.1]}}}, "r²SCAN+rVV10_structure_of_the_wurtzite_phase": {"cell_A": [[10.158, 0.0, 0.0], [0.0, 11.73, 0.0], [0.0, 0.0, 10.703]], "fractional_positions": {"Ga": "0.0052 0.9857 0.9987; 0.1709 0.2528 0.0018; 0.9859 0.0059 0.5019; 0.1251 0.2529 0.5088; 0.9730 0.1706 0.7562; 0.1373 0.4038 0.7433; 0.9800 0.6639 0.2494; 0.9956 0.5066 0.5064; 0.0001 0.6570 0.7402; 0.3388 0.1894 0.2581; 0.5115 0.4267 0.2601; 0.5249 0.2513 0.4964; 0.5092 0.9454 0.2684; 0.5192 0.9047 0.7552; 0.8229 0.2691 0.9890; 0.6798 0.0004 0.5066; 0.8346 0.2519 0.5057; 0.6711 0.1609 0.7428; 0.8323 0.4233 0.7402; 0.6675 0.5029 0.0089; 0.8171 0.9184 0.2642; 0.6685 0.5064 0.4988; 0.8346 0.7555 0.4974; 0.6750 0.6686 0.7367", "Sr": "0.9902 0.1665 0.2206; 0.1570 0.4405 0.2489; 0.1619 0.9058 0.2407; 0.1455 0.9001 0.7567; 0.3663 0.0012 0.9907; 0.3395 0.0169 0.5031; 0.3212 0.1767 0.7387; 0.5352 0.3920 0.7669; 0.3201 0.4930 0.0063; 0.3499 0.6418 0.7244; 0.7164 0.0128 0.9990; 0.8261 0.7440 0.9908", "Ge": "0.9890 0.4972 0.9866; 0.1734 0.7381 0.0107; 0.1508 0.7559 0.4994; 0.5087 0.2626 0.0184; 0.5015 0.7421 0.9922; 0.3450 0.6684 0.2629; 0.3235 0.4027 0.5137; 0.5125 0.7651 0.4963; 0.6663 0.1780 0.2575; 0.8177 0.4289 0.2472; 0.6604 0.6740 0.2580; 0.8418 0.9217 0.7348", "N": "0.9492 0.9735 0.1645; 0.1946 0.2543 0.1762; 0.9840 0.1657 0.4450; 0.1449 0.4150 0.4644; 0.9642 0.0233 0.6756; 0.1095 0.2540 0.6849; 0.9892 0.1658 0.9486; 0.1182 0.4009 0.9308; 0.9474 0.5152 0.1628; 0.1671 0.6915 0.1843; 0.9947 0.6652 0.4325; 0.1341 0.9077 0.4728; 0.9882 0.4999 0.6871; 0.1482 0.7137 0.6590; 0.0365 0.6452 0.9275; 0.1628 0.8925 0.9953; 0.3555 0.0281 0.2439; 0.5138 0.2582 0.2067; 0.3262 0.2417 0.4508; 0.5123 0.4157 0.4487; 0.3589 0.9745 0.7360; 0.5278 0.2144 0.6594; 0.3531 0.2153 0.9525; 0.5249 0.4114 0.9964; 0.3699 0.5218 0.2304; 0.5054 0.7511 0.1886; 0.3355 0.7204 0.4299; 0.5385 0.9094 0.4399; 0.3165 0.4348 0.6814; 0.5383 0.7585 0.6639; 0.3350 0.6937 0.9516; 0.5585 0.8763 0.9343; 0.6670 0.0232 0.2202; 0.7923 0.2829 0.1783; 0.6800 0.1703 0.4325; 0.8324 0.4235 0.4267; 0.6814 0.9949 0.6937; 0.8188 0.2617 0.6907; 0.6587 0.2036 0.9267; 0.8284 0.4326 0.9311; 0.6691 0.5180 0.2040; 0.8126 0.7514 0.2217; 0.6562 0.6699 0.4346; 0.8319 0.9163 0.4455; 0.6968 0.5196 0.6711; 0.8408 0.7565 0.6857; 0.6237 0.6392 0.9187; 0.8883 0.9107 0.8931"}}, "run_times": ["one phase's search with PET-MAD, and its r²SCAN+rVV10 relaxations in our DFT code, 6 runs (96 atoms): 170 to 971 s each on 8 vCPUs (AMD EPYC 9755, Intel Xeon, Intel Xeon 6975P-C).", "one route's r²SCAN+rVV10 relaxations and elastic bands in our DFT code, with starts and steps from PET-MAD (96 atoms): 578 s on 8 vCPUs (AMD EPYC 9755).", "r²SCAN+rVV10 single points in our DFT code, with a search for lower electronic states and Bader charges (96 atoms): 671 s on 8 vCPUs (AMD EPYC 9755).", "the phases, bands and saddle relaxed again in r²SCAN, in our DFT code, with steps from PET-MAD (96 atoms): 147 s on 8 vCPUs (AMD EPYC 9755).", "r²SCAN single points in our DFT code, with a search for lower electronic states (96 atoms): 388 s on 8 vCPUs (AMD EPYC 9755).", "the phases, bands and saddle relaxed again in PBEsol, in our DFT code, with steps from PET-MAD (96 atoms): 74 s on 8 vCPUs (AMD EPYC 9755).", "PBEsol single points in our DFT code, with a search for lower electronic states (96 atoms): 333 s on 8 vCPUs (AMD EPYC 9755).", "the phases, bands and saddle relaxed again in LDA, in our DFT code, with steps from PET-MAD (96 atoms): 86 s on 8 vCPUs (AMD EPYC 9755).", "LDA single points in our DFT code, with a search for lower electronic states (96 atoms): 347 s on 8 vCPUs (AMD EPYC 9755).", "HSE06 single points in our DFT code, with a search for lower electronic states (96 atoms): 59 s on one H100."]}